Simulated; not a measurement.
{"material": "amorphous SiO₂/largely crystalline HfO₂ with an oxide layer of 75% Mg and 25% Sr", "family": "dipole layers between amorphous silica and largely crystalline hafnia", "design": {"dopant": "Sr", "codopant": "Mg", "share": 75}, "added_cations_1e14_per_cm2": {"Mg": 5.44, "Sr": 1.81}, "method": "Learned potentials made this structure. NEP89 quenched the two films, and PET-MAD relaxed them, and then, with every mass set to 25 u, melted the middle of the stack at 5000 K, held it at 3200 K for 4.5 ps, cooled it to 1400 K in 9 ps and then to 100 K, and relaxed it. r²SCAN at 500 eV (PAW, Γ point, dipole correction) then relaxed it for up to 12 steps, towards 0.12 eV/Å. Atoms tagged 0 stayed where the potentials put them, and those tagged 2 moved as one body. The undoped stacks' and crystalline oxides' values were calculated beforehand in the DFT code, with the same PAW files. A threshold shift is the vacuum step of a blank, which is the same stack with a layer of HfO₂, less this stack's.", "check_against_measurements": "This method missed its check: for six elements, differences between mean shifts were 0.32 V off, where 0.25 was allowed and predicting no change gives 0.44. That supports a large change's direction, and not its size. The other quantities are unchecked. Measured with Sr alone, in other stacks: the most negative of five caps of unknown dose (Kirsch et al., Applied Physics Letters, 2008), whose shifts were 0.25 to 0.6 V in size (Sivasubramani et al., VLSI Symposium 2007).", "limits": "There is no silicon channel, gate metal or fixed charge, and the layer was put at the interface by hand. The potentials have no explicit long-range electrostatics. PET-MAD's energies favour large dipoles more than r²SCAN's do, so it probably exaggerates differences between layers. The slab's free faces can set its gap. The melt's height is fixed by an assumed volume for each oxide, which the added thickness mostly repeats.", "note": "This is one small glass. Its step scatters from glass to glass by 0.6 to 1.2 V, depending on the layer, so only the mean of many is a prediction. A state's shares are as the DFT code divides it among the atoms, and another division would give other shares.", "zero_of_the_shifts": "The blank only adds HfO₂ to HfO₂, which should shift nothing, yet its vacuum step lies 0.26 ± 0.05 V from that of the stack with no layer, for an unknown cause. So the zero of these shifts is unsure by about that much, and those from the blank were mostly more negative than the measured ones.", "threshold_shift_of_all_cells_V": {"mean": -0.595, "standard_error": 0.08, "cells": 128, "mean_from_the_stack_with_no_layer": -0.33}, "r2SCAN": {"vacuum_step_hafnia_less_silica_eV": -0.025, "slab_gap_eV": 3.728, "highest_filled_state_shares": {"O": 0.96, "Si": 0.0, "Hf": 0.04, "Sr": 0.0, "Mg": 0.0}, "lowest_empty_state_shares": {"O": 0.63, "Si": 0.2, "Hf": 0.08, "Sr": 0.02, "Mg": 0.08}, "threshold_shift_V": -1.615, "largest_force_left_eV_per_angstrom": 0.097, "dopants": {"Mg": {"effective_coordination_number": 4.03, "oxygen_bond_angstrom": 2.001, "share_of_its_oxygens_on_Si": 0.61, "share_of_its_oxygens_on_Hf": 0.67}, "Sr": {"effective_coordination_number": 5.01, "oxygen_bond_angstrom": 2.586, "share_of_its_oxygens_on_Si": 0.2, "share_of_its_oxygens_on_Hf": 0.8}}, "Si_O_Si_bridges": 39, "oxygens_on_one_Si": 18, "O_O_bonds": 0}, "HSE06_on_that_structure": {"vacuum_step_hafnia_less_silica_eV": -0.119, "slab_gap_eV": 4.756}, "structure_from_the_learned_potentials": {"cell_angstrom": [10.5, 10.5, 28.0], "elements": "O O Si O Si O Si O O O O Si O Si O O Si O O O O O O Si O O O O Si O O O Si Si Si O O Si O O Si O Si O O Si Si O O Si O Si Si O Si Si O O O O O O O O O O O Si O O Si Si O O Hf Hf O O O Hf Hf O O O O Hf Hf O Hf O Hf Hf O O O O O O O Hf Hf O O O O O O O O O Hf Hf O O O Hf Hf O O Hf O Hf O O O O Hf O Hf Hf O Hf Hf O O O O O Hf O Hf O O O O Sr Mg Mg O Mg Mg O O O Mg O Sr Mg O O", "tags": "0000110011101101010100000011000010000101101100111010111101000110010010101112212211121221222121112122111121111221121212222122211122211222121212211111111111111111", "positions_angstrom": [[2.664, 7.051, 7.335], [5.564, 3.476, 7.806], [6.219, 0.589, 6.836], [2.446, 10.055, 8.746], [4.381, 4.237, 11.665], [9.785, 0.03, 9.162], [6.163, 3.412, 6.306], [1.375, 8.033, 5.302], [5.055, 8.136, 11.776], [6.719, 6.828, 9.933], [10.13, 9.236, 14.427], [8.824, 4.387, 7.124], [5.235, 5.591, 11.625], [0.557, 9.91, 15.587], [7.292, 1.156, 7.948], [5.806, 1.155, 11.679], [5.41, 6.345, 5.812], [4.067, 7.049, 9.698], [6.736, 7.254, 5.503], [0.724, 8.624, 10.218], [0.376, 8.959, 7.553], [8.032, 5.595, 7.804], [9.531, 3.603, 8.364], [0.558, 3.048, 8.386], [3.46, 4.846, 8.384], [6.916, 9.828, 6.102], [3.352, 1.474, 12.374], [9.189, 2.982, 13.204], [0.179, 8.973, 5.955], [4.008, 6.889, 5.118], [3.392, 2.081, 8.406], [5.607, 4.732, 5.488], [4.848, 1.697, 12.866], [7.649, 8.38, 6.294], [3.836, 6.4, 8.262], [9.908, 4.815, 5.983], [5.872, 1.86, 5.839], [6.649, 8.647, 16.806], [5.21, 6.528, 7.411], [0.456, 6.364, 11.71], [7.215, 0.45, 11.42], [7.77, 8.082, 7.904], [5.324, 6.948, 10.727], [9.339, 6.865, 9.679], [9.162, 8.438, 5.656], [3.307, 0.58, 7.784], [7.95, 6.818, 8.878], [7.736, 10.427, 12.821], [7.255, 9.982, 10.078], [0.934, 4.253, 5.878], [5.029, 3.362, 12.896], [4.21, 3.451, 8.67], [8.215, 0.514, 9.204], [1.76, 8.903, 15.951], [0.745, 9.637, 8.948], [4.15, 8.033, 13.172], [0.987, 2.714, 5.256], [4.526, 3.399, 10.269], [1.383, 4.032, 7.407], [1.86, 5.415, 5.244], [4.829, 0.07, 7.532], [0.84, 2.88, 9.954], [8.217, 1.563, 10.556], [2.594, 0.757, 6.329], [7.766, 3.491, 6.324], [9.933, 7.554, 16.921], [0.278, 0.039, 5.448], [2.464, 6.873, 5.715], [3.548, 9.479, 13.53], [0.528, 1.597, 7.638], [10.156, 7.535, 10.925], [1.073, 1.298, 6.108], [10.09, 10.246, 16.851], [10.212, 7.129, 19.328], [9.837, 5.229, 18.694], [2.559, 8.763, 22.461], [1.088, 8.766, 21.068], [5.198, 1.239, 14.379], [9.059, 8.774, 20.861], [2.561, 1.761, 22.461], [6.132, 5.23, 17.661], [2.632, 10.194, 18.825], [1.136, 5.36, 17.778], [1.413, 0.014, 22.882], [7.779, 1.653, 17.634], [2.56, 5.259, 22.459], [10.477, 3.512, 21.346], [8.359, 5.177, 17.423], [7.814, 5.264, 22.445], [3.858, 7.012, 22.831], [5.223, 7.013, 21.355], [2.846, 1.689, 18.77], [3.857, 0.012, 22.836], [0.762, 1.534, 12.366], [5.098, 9.194, 16.954], [2.603, 7.435, 18.151], [9.06, 1.763, 20.863], [1.244, 0.693, 14.842], [1.092, 5.262, 21.062], [5.221, 0.013, 21.358], [3.084, 5.478, 18.866], [9.144, 8.259, 11.92], [5.33, 10.488, 19.318], [10.182, 0.116, 19.251], [3.805, 8.767, 20.875], [6.174, 4.464, 15.797], [6.558, 7.02, 16.707], [5.946, 3.689, 19.089], [7.603, 8.989, 18.066], [6.335, 8.764, 21.062], [5.224, 3.512, 21.355], [8.416, 8.7, 13.732], [2.711, 3.61, 19.253], [6.337, 1.761, 21.069], [5.198, 7.748, 14.345], [10.478, 7.013, 21.344], [3.997, 8.849, 18.71], [9.11, 7.016, 22.813], [6.667, 0.011, 22.88], [7.812, 8.764, 22.447], [9.063, 5.265, 20.86], [1.551, 5.622, 13.168], [1.413, 3.513, 22.882], [9.108, 0.016, 22.824], [3.809, 1.76, 20.875], [9.724, 2.468, 15.939], [9.964, 1.702, 17.828], [4.13, 5.084, 17.263], [7.815, 1.762, 22.451], [10.475, 0.016, 21.348], [3.857, 3.509, 22.831], [1.3, 7.08, 16.587], [6.169, 1.722, 18.687], [6.337, 5.264, 21.061], [6.668, 3.517, 22.876], [1.416, 7.01, 22.877], [4.953, 6.824, 19.176], [9.108, 3.515, 22.816], [9.491, 8.893, 18.534], [3.809, 5.259, 20.875], [0.276, 2.448, 14.234], [1.091, 1.764, 21.066], [6.669, 7.015, 22.875], [4.491, 1.886, 17.581], [1.687, 3.816, 14.198], [7.47, 2.39, 15.089], [5.042, 9.778, 14.973], [2.131, 2.557, 11.353], [10.136, 3.341, 19.163], [9.79, 2.385, 11.397], [6.294, 6.272, 14.862], [2.785, 4.406, 11.857], [8.062, 6.815, 14.291], [3.029, 6.864, 13.18], [9.128, 6.169, 15.735], [0.617, 6.172, 14.903], [3.743, 3.261, 15.694], [2.088, 0.202, 13.108], [7.127, 9.355, 15.402], [1.419, 1.92, 17.477]]}, "structure_after_r2SCAN": {"cell_angstrom": [10.5, 10.5, 28.0], "elements": "O O Si O Si O Si O O O O Si O Si O O Si O O O O O O Si O O O O Si O O O Si Si Si O O Si O O Si O Si O O Si Si O O Si O Si Si O Si Si O O O O O O O O O O O Si O O Si Si O O Hf Hf O O O Hf Hf O O O O Hf Hf O Hf O Hf Hf O O O O O O O Hf Hf O O O O O O O O O Hf Hf O O O Hf Hf O O Hf O Hf O O O O Hf O Hf Hf O Hf Hf O O O O O Hf O Hf O O O O Sr Mg Mg O Mg Mg O O O Mg O Sr Mg O O", "tags": "0000110011101101010100000011000010000101101100111010111101000110010010101112212211121221222121112122111121111221121212222122211122211222121212211111111111111111", "positions_angstrom": [[2.664, 7.051, 7.335], [5.564, 3.476, 7.806], [6.219, 0.589, 6.836], [2.446, 10.055, 8.746], [4.473, 4.318, 11.616], [9.818, 0.039, 9.143], [6.163, 3.412, 6.306], [1.375, 8.033, 5.302], [5.195, 8.245, 11.676], [6.782, 6.845, 9.905], [10.55, 9.493, 14.268], [8.824, 4.387, 7.124], [5.331, 5.664, 11.579], [0.922, 10.146, 15.508], [7.292, 1.156, 7.948], [5.937, 1.242, 11.672], [5.41, 6.345, 5.812], [4.102, 7.073, 9.68], [6.736, 7.254, 5.503], [0.803, 8.634, 10.184], [0.376, 8.959, 7.553], [8.032, 5.595, 7.804], [9.531, 3.603, 8.364], [0.558, 3.048, 8.386], [3.46, 4.846, 8.384], [6.916, 9.828, 6.102], [3.489, 1.592, 12.322], [9.408, 3.166, 13.162], [0.179, 8.973, 5.955], [4.008, 6.889, 5.118], [3.392, 2.081, 8.406], [5.607, 4.732, 5.488], [4.977, 1.815, 12.843], [7.649, 8.38, 6.294], [3.836, 6.4, 8.262], [9.908, 4.815, 5.983], [5.872, 1.86, 5.839], [7.05, 8.882, 16.709], [5.21, 6.528, 7.411], [0.547, 6.44, 11.695], [7.343, 0.553, 11.411], [7.77, 8.082, 7.904], [5.39, 7.011, 10.678], [9.408, 6.87, 9.654], [9.162, 8.438, 5.656], [3.307, 0.58, 7.784], [8.01, 6.824, 8.87], [7.992, 10.628, 12.787], [7.327, 10.046, 10.101], [0.934, 4.253, 5.878], [5.138, 3.478, 12.852], [4.21, 3.451, 8.67], [8.262, 0.553, 9.188], [2.131, 9.156, 15.893], [0.766, 9.648, 8.936], [4.374, 8.175, 13.115], [0.987, 2.714, 5.256], [4.598, 3.425, 10.246], [1.383, 4.032, 7.407], [1.86, 5.415, 5.244], [4.829, 0.07, 7.532], [0.892, 2.917, 9.936], [8.309, 1.65, 10.488], [2.594, 0.757, 6.329], [7.766, 3.491, 6.324], [10.328, 7.814, 16.818], [0.278, 0.039, 5.448], [2.464, 6.873, 5.715], [3.773, 9.62, 13.454], [0.528, 1.597, 7.638], [10.228, 7.575, 10.889], [1.073, 1.298, 6.108], [10.423, 10.492, 16.734], [10.721, 7.398, 19.194], [10.256, 5.494, 18.606], [3.107, 9.03, 22.325], [1.636, 9.033, 20.931], [5.376, 1.39, 14.347], [9.607, 9.041, 20.724], [3.109, 2.028, 22.324], [6.503, 5.514, 17.588], [3.083, 10.465, 18.785], [1.562, 5.605, 17.68], [1.961, 0.281, 22.745], [8.174, 1.904, 17.566], [3.108, 5.526, 22.322], [11.024, 3.779, 21.209], [8.741, 5.444, 17.39], [8.361, 5.532, 22.309], [4.406, 7.279, 22.695], [5.771, 7.281, 21.219], [3.229, 1.958, 18.703], [4.404, 0.279, 22.7], [0.892, 1.595, 12.312], [5.495, 9.417, 16.854], [3.04, 7.684, 18.046], [9.608, 2.031, 20.727], [1.603, 0.947, 14.798], [1.639, 5.529, 20.926], [5.768, 0.28, 21.222], [3.489, 5.718, 18.775], [9.247, 8.395, 11.83], [5.825, 10.719, 19.186], [10.669, 0.37, 19.116], [4.353, 9.034, 20.739], [6.571, 4.705, 15.709], [6.966, 7.262, 16.574], [6.33, 3.955, 19.003], [8.02, 9.218, 17.956], [6.883, 9.032, 20.926], [5.772, 3.78, 21.218], [8.771, 8.935, 13.695], [3.088, 3.869, 19.21], [6.885, 2.029, 20.932], [5.48, 7.92, 14.245], [11.026, 7.281, 21.208], [4.414, 9.103, 18.612], [9.658, 7.284, 22.677], [7.215, 0.278, 22.744], [8.36, 9.032, 22.31], [9.611, 5.532, 20.724], [1.749, 5.786, 13.11], [1.961, 3.781, 22.746], [9.656, 0.283, 22.687], [4.357, 2.027, 20.738], [10.046, 2.703, 15.873], [10.369, 1.965, 17.758], [4.504, 5.304, 17.16], [8.362, 2.029, 22.315], [11.023, 0.283, 21.212], [4.405, 3.776, 22.694], [1.688, 7.317, 16.507], [6.56, 1.985, 18.59], [6.885, 5.532, 20.924], [7.216, 3.784, 22.74], [1.963, 7.278, 22.74], [5.458, 7.059, 19.014], [9.656, 3.782, 22.68], [9.911, 9.148, 18.442], [4.357, 5.526, 20.738], [0.526, 2.62, 14.16], [1.639, 2.032, 20.93], [7.217, 7.282, 22.738], [4.866, 2.144, 17.507], [1.916, 3.996, 14.112], [7.749, 2.588, 15.052], [5.298, 9.941, 14.904], [2.233, 2.648, 11.312], [10.6, 3.609, 19.035], [9.89, 2.445, 11.392], [6.653, 6.48, 14.752], [2.882, 4.524, 11.752], [8.434, 7.059, 14.227], [3.259, 6.996, 13.136], [9.459, 6.42, 15.704], [0.937, 6.385, 14.857], [3.975, 3.438, 15.652], [2.253, 0.283, 13.044], [7.489, 9.586, 15.293], [1.833, 2.168, 17.362]]}, "run_times": ["melt and quench of 2 cells with the learned potential PET-MAD, 64 runs (160 atoms): 2,382 to 5,599 s each on 4 vCPUs (AMD EPYC, Intel Xeon).", "r²SCAN relaxation, 128 runs (160 atoms): 110 to 929 s each on 16 vCPUs (AMD EPYC, Intel Xeon).", "HSE06 single point, 4 runs (160 atoms): 426 to 671 s each on 16 vCPUs (AMD EPYC)."]}